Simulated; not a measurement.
{"material": "amorphous Sr₀.₆Ca₀.₄O₁ on GaN", "family": "amorphous insulators on GaN and silicon carbide", "design": {"channel": "GaN", "host": "Sr", "guest": "Ca", "share": 0.4, "nitrogen": 0}, "what": "one periodic stack of amorphous Sr₀.₆Ca₀.₄O₁ and GaN(0001), with two interfaces", "formula": "Ca22Ga120Sr33H18N120O64", "method": "Quenched from the melt with the learned potential PET-MAD, and partly relaxed in r²SCAN with the channel's inner planes held. The barriers use this stack's line-up, HSE06 edges for the channel, and dielectric-dependent PBE0 edges for the vibrating glass. The channel is two mirrored halves, whose backs are capped with hydrogen and face each other across a gap.", "check_against_measurements": {"summary": "Barriers for holes were compared with 18 photoemission values from three groups, mostly of simple oxides on GaN. A change of insulator within one group's values was 0.63 eV off, against 1.03 eV for predicting no change, but among the metal oxides alone it was hardly better than predicting no change. Barriers for electrons failed the same check (1.6 eV off, no better than no change), and oxynitrides, the interface's own dipole and the other properties are unchecked.", "properties": {"barrier for holes": {"bar": "missed, with an error in a change of 0.63 eV, where 0.5 was allowed and predicting no change gives 1.03", "least_change_taken_as_resolved": "0.65 eV"}}, "failed": {"barrier for electrons": "an error in a change of 1.63 eV, against a bar of 0.50 and 1.60 for predicting no change"}}, "known_limit": "Against 12 measured cases on GaN and SiC, ten of this method's conduction edges were within about 0.8 eV, as often high as low. MgO's was about 3 eV too low, and that of an oxide of Al and Ti 1.5 eV too high. So a change in the barrier for electrons between insulators was no better than predicting none.", "caveats": ["By our own rule, a cell is partly crystallised if its cations' strongest Bragg peak is over half a perfect crystal's. Glassy ones have 0.15 to 0.4 of it, and some lie between.", "The hybrid's gaps of these glasses can miss those of real films by about 2 eV either way. Silica's is 9.9 eV against a measured 8.9 (Afanas'ev and Stesmans, 2000), and MgO's barriers on GaN are 2.3 eV for holes and 0.1 for electrons, against a measured 1.2 and 2.8 (Supardan and colleagues, 2019)."], "quench_ps": 13.8, "partly_crystallised": false, "strongest_bragg_peak_of_the_cations": 0.238, "barriers_ev": {"electrons": 0.94, "holes": 0.172}, "r2scan_gap_at_one_k_point_ev": 1.696, "largest_force_left_ev_angstrom": 0.329, "structure_from_learned_potential": {"lattice_angstrom": [[9.567, 5.524, 0.0], [-9.567, 5.524, 0.0], [0.0, 0.0, 52.26]], "sites_fractional": [["Ga", 0.0081, 0.5002, 0.5395], ["Ga", 0.1896, 0.8409, 0.5378], ["Ga", 0.9971, 0.9924, 0.5407], ["Ga", 0.1741, 0.3291, 0.5382], ["Ga", 0.3344, 0.6652, 0.5295], ["Ga", 0.3384, 0.1688, 0.5368], ["Ga", 0.5098, 0.5233, 0.5343], ["Ga", 0.653, 0.8132, 0.5371], ["Ga", 0.5111, 0.002, 0.5387], ["Ga", 0.6653, 0.3387, 0.5402], ["Ga", 0.8455, 0.6678, 0.5291], ["Ga", 0.8419, 0.176, 0.5403], ["N", 0.1673, 0.6654, 0.5238], ["N", 0.3482, 0.0071, 0.5241], ["N", 0.1632, 0.1581, 0.5254], ["N", 0.3335, 0.4982, 0.523], ["N", 0.5012, 0.8329, 0.5234], ["N", 0.5041, 0.3469, 0.5257], ["N", 0.683, 0.6721, 0.5213], ["N", 0.826, 0.9936, 0.5284], ["N", 0.6741, 0.1753, 0.5265], ["N", 0.8386, 0.4967, 0.5256], ["N", 0.0141, 0.836, 0.5258], ["N", 0.0092, 0.3354, 0.5256], ["Ga", 0.1643, 0.6661, 0.4865], ["Ga", 0.3359, 0.0012, 0.4874], ["Ga", 0.1661, 0.1654, 0.488], ["Ga", 0.332, 0.4973, 0.4858], ["Ga", 0.5017, 0.8358, 0.4861], ["Ga", 0.5009, 0.3344, 0.4878], ["Ga", 0.6674, 0.6675, 0.4848], ["Ga", 0.8329, 0.0001, 0.489], ["Ga", 0.6681, 0.168, 0.4886], ["Ga", 0.8333, 0.4961, 0.4871], ["Ga", 0.0045, 0.8372, 0.4871], ["Ga", 0.0011, 0.3333, 0.4882], ["N", 0.0, 0.5, 0.4749], ["N", 0.1667, 0.8333, 0.4749], ["N", 0.0, 0.0, 0.4749], ["N", 0.1667, 0.3333, 0.4749], ["N", 0.3333, 0.6667, 0.4749], ["N", 0.3333, 0.1667, 0.4749], ["N", 0.5, 0.5, 0.4749], ["N", 0.6667, 0.8333, 0.4749], ["N", 0.5, 0.0, 0.4749], ["N", 0.6667, 0.3333, 0.4749], ["N", 0.8333, 0.6667, 0.4749], ["N", 0.8333, 0.1667, 0.4749], ["Ga", 0.0, 0.5, 0.4375], ["Ga", 0.1667, 0.8333, 0.4375], ["Ga", 0.0, 0.0, 0.4375], ["Ga", 0.1667, 0.3333, 0.4375], ["Ga", 0.3333, 0.6667, 0.4375], ["Ga", 0.3333, 0.1667, 0.4375], ["Ga", 0.5, 0.5, 0.4375], ["Ga", 0.6667, 0.8333, 0.4375], ["Ga", 0.5, 0.0, 0.4375], ["Ga", 0.6667, 0.3333, 0.4375], ["Ga", 0.8333, 0.6667, 0.4375], ["Ga", 0.8333, 0.1667, 0.4375], ["N", 0.1667, 0.6667, 0.4252], ["N", 0.3333, 1.0, 0.4252], ["N", 0.1667, 0.1667, 0.4252], ["N", 0.3333, 0.5, 0.4252], ["N", 0.5, 0.8333, 0.4252], ["N", 0.5, 0.3333, 0.4252], ["N", 0.6667, 0.6667, 0.4252], ["N", 0.8333, 1.0, 0.4252], ["N", 0.6667, 0.1667, 0.4252], ["N", 0.8333, 0.5, 0.4252], ["N", 0.0, 0.8333, 0.4252], ["N", 1.0, 0.3333, 0.4252], ["Ga", 0.1667, 0.6667, 0.3878], ["Ga", 0.3333, 1.0, 0.3878], ["Ga", 0.1667, 0.1667, 0.3878], ["Ga", 0.3333, 0.5, 0.3878], ["Ga", 0.5, 0.8333, 0.3878], ["Ga", 0.5, 0.3333, 0.3878], ["Ga", 0.6667, 0.6667, 0.3878], ["Ga", 0.8333, 1.0, 0.3878], ["Ga", 0.6667, 0.1667, 0.3878], ["Ga", 0.8333, 0.5, 0.3878], ["Ga", 0.0, 0.8333, 0.3878], ["Ga", 1.0, 0.3333, 0.3878], ["N", 0.0, 0.5, 0.3755], ["N", 0.1667, 0.8333, 0.3755], ["N", 0.0, 0.0, 0.3755], ["N", 0.1667, 0.3333, 0.3755], ["N", 0.3333, 0.6667, 0.3755], ["N", 0.3333, 0.1667, 0.3755], ["N", 0.5, 0.5, 0.3755], ["N", 0.6667, 0.8333, 0.3755], ["N", 0.5, 0.0, 0.3755], ["N", 0.6667, 0.3333, 0.3755], ["N", 0.8333, 0.6667, 0.3755], ["N", 0.8333, 0.1667, 0.3755], ["Ga", 0.0, 0.5, 0.3381], ["Ga", 0.1667, 0.8333, 0.3381], ["Ga", 0.0, 0.0, 0.3381], ["Ga", 0.1667, 0.3333, 0.3381], ["Ga", 0.3333, 0.6667, 0.3381], ["Ga", 0.3333, 0.1667, 0.3381], ["Ga", 0.5, 0.5, 0.3381], ["Ga", 0.6667, 0.8333, 0.3381], ["Ga", 0.5, 0.0, 0.3381], ["Ga", 0.6667, 0.3333, 0.3381], ["Ga", 0.8333, 0.6667, 0.3381], ["Ga", 0.8333, 0.1667, 0.3381], ["N", 0.1667, 0.6667, 0.3258], ["N", 0.3333, 1.0, 0.3258], ["N", 0.1667, 0.1667, 0.3258], ["N", 0.3333, 0.5, 0.3258], ["N", 0.5, 0.8333, 0.3258], ["N", 0.5, 0.3333, 0.3258], ["N", 0.6667, 0.6667, 0.3258], ["N", 0.8333, 1.0, 0.3258], ["N", 0.6667, 0.1667, 0.3258], ["N", 0.8333, 0.5, 0.3258], ["N", 0.0, 0.8333, 0.3258], ["N", 1.0, 0.3333, 0.3258], ["H", 0.3333, 1.0, 0.3063], ["H", 0.1667, 0.1667, 0.3063], ["H", 0.3333, 0.5, 0.3063], ["H", 0.5, 0.8333, 0.3063], ["H", 0.6667, 0.6667, 0.3063], ["H", 0.6667, 0.1667, 0.3063], ["H", 0.8333, 0.5, 0.3063], ["H", 0.0, 0.8333, 0.3063], ["H", 1.0, 0.3333, 0.3063], ["Ga", 0.0072, 0.5195, 0.9989], ["Ga", 0.1506, 0.8094, 0.0033], ["Ga", 0.0068, 0.0011, 0.9945], ["Ga", 0.1632, 0.3425, 0.9979], ["Ga", 0.3395, 0.6658, 0.0111], ["Ga", 0.3367, 0.1605, 0.9982], ["Ga", 0.4968, 0.4892, 0.9984], ["Ga", 0.674, 0.8291, 0.9985], ["Ga", 0.4903, 0.9836, 0.9987], ["Ga", 0.6702, 0.3381, 0.9991], ["Ga", 0.8354, 0.6666, 0.0088], ["Ga", 0.8284, 0.1666, 0.9956], ["N", 0.1727, 0.661, 0.0167], ["N", 0.3224, 0.9855, 0.0115], ["N", 0.1695, 0.1722, 0.0093], ["N", 0.3358, 0.496, 0.0131], ["N", 0.5093, 0.8316, 0.0135], ["N", 0.4995, 0.3278, 0.0123], ["N", 0.6631, 0.6581, 0.0128], ["N", 0.8392, 0.0025, 0.0095], ["N", 0.6588, 0.1605, 0.0102], ["N", 0.8368, 0.5001, 0.0138], ["N", 0.9993, 0.8369, 0.0136], ["N", 0.9938, 0.3394, 0.0098], ["Ga", 0.1649, 0.6655, 0.0527], ["Ga", 0.3331, 0.9995, 0.0491], ["Ga", 0.167, 0.167, 0.0478], ["Ga", 0.3332, 0.4951, 0.0507], ["Ga", 0.5047, 0.8374, 0.0509], ["Ga", 0.5, 0.3322, 0.0492], ["Ga", 0.6634, 0.6656, 0.0504], ["Ga", 0.8358, 0.0018, 0.0477], ["Ga", 0.6665, 0.1661, 0.0482], ["Ga", 0.8333, 0.4971, 0.0509], ["Ga", 0.0017, 0.8373, 0.0509], ["Ga", 0.9986, 0.3336, 0.0481], ["N", 0.0, 0.5, 0.0619], ["N", 0.1667, 0.8333, 0.0619], ["N", 0.0, 0.0, 0.0619], ["N", 0.1667, 0.3333, 0.0619], ["N", 0.3333, 0.6667, 0.0619], ["N", 0.3333, 0.1667, 0.0619], ["N", 0.5, 0.5, 0.0619], ["N", 0.6667, 0.8333, 0.0619], ["N", 0.5, 0.0, 0.0619], ["N", 0.6667, 0.3333, 0.0619], ["N", 0.8333, 0.6667, 0.0619], ["N", 0.8333, 0.1667, 0.0619], ["Ga", 0.0, 0.5, 0.0994], ["Ga", 0.1667, 0.8333, 0.0994], ["Ga", 0.0, 0.0, 0.0994], ["Ga", 0.1667, 0.3333, 0.0994], ["Ga", 0.3333, 0.6667, 0.0994], ["Ga", 0.3333, 0.1667, 0.0994], ["Ga", 0.5, 0.5, 0.0994], ["Ga", 0.6667, 0.8333, 0.0994], ["Ga", 0.5, 0.0, 0.0994], ["Ga", 0.6667, 0.3333, 0.0994], ["Ga", 0.8333, 0.6667, 0.0994], ["Ga", 0.8333, 0.1667, 0.0994], ["N", 0.1667, 0.6667, 0.1116], ["N", 0.3333, 1.0, 0.1116], ["N", 0.1667, 0.1667, 0.1116], ["N", 0.3333, 0.5, 0.1116], ["N", 0.5, 0.8333, 0.1116], ["N", 0.5, 0.3333, 0.1116], ["N", 0.6667, 0.6667, 0.1116], ["N", 0.8333, 1.0, 0.1116], ["N", 0.6667, 0.1667, 0.1116], ["N", 0.8333, 0.5, 0.1116], ["N", 0.0, 0.8333, 0.1116], ["N", 1.0, 0.3333, 0.1116], ["Ga", 0.1667, 0.6667, 0.1491], ["Ga", 0.3333, 1.0, 0.1491], ["Ga", 0.1667, 0.1667, 0.1491], ["Ga", 0.3333, 0.5, 0.1491], ["Ga", 0.5, 0.8333, 0.1491], ["Ga", 0.5, 0.3333, 0.1491], ["Ga", 0.6667, 0.6667, 0.1491], ["Ga", 0.8333, 1.0, 0.1491], ["Ga", 0.6667, 0.1667, 0.1491], ["Ga", 0.8333, 0.5, 0.1491], ["Ga", 0.0, 0.8333, 0.1491], ["Ga", 1.0, 0.3333, 0.1491], ["N", 0.0, 0.5, 0.1613], ["N", 0.1667, 0.8333, 0.1613], ["N", 0.0, 0.0, 0.1613], ["N", 0.1667, 0.3333, 0.1613], ["N", 0.3333, 0.6667, 0.1613], ["N", 0.3333, 0.1667, 0.1613], ["N", 0.5, 0.5, 0.1613], ["N", 0.6667, 0.8333, 0.1613], ["N", 0.5, 0.0, 0.1613], ["N", 0.6667, 0.3333, 0.1613], ["N", 0.8333, 0.6667, 0.1613], ["N", 0.8333, 0.1667, 0.1613], ["Ga", 0.0, 0.5, 0.1988], ["Ga", 0.1667, 0.8333, 0.1988], ["Ga", 0.0, 0.0, 0.1988], ["Ga", 0.1667, 0.3333, 0.1988], ["Ga", 0.3333, 0.6667, 0.1988], ["Ga", 0.3333, 0.1667, 0.1988], ["Ga", 0.5, 0.5, 0.1988], ["Ga", 0.6667, 0.8333, 0.1988], ["Ga", 0.5, 0.0, 0.1988], ["Ga", 0.6667, 0.3333, 0.1988], ["Ga", 0.8333, 0.6667, 0.1988], ["Ga", 0.8333, 0.1667, 0.1988], ["N", 0.1667, 0.6667, 0.211], ["N", 0.3333, 1.0, 0.211], ["N", 0.1667, 0.1667, 0.211], ["N", 0.3333, 0.5, 0.211], ["N", 0.5, 0.8333, 0.211], ["N", 0.5, 0.3333, 0.211], ["N", 0.6667, 0.6667, 0.211], ["N", 0.8333, 1.0, 0.211], ["N", 0.6667, 0.1667, 0.211], ["N", 0.8333, 0.5, 0.211], ["N", 0.0, 0.8333, 0.211], ["N", 1.0, 0.3333, 0.211], ["H", 0.3333, 1.0, 0.2306], ["H", 0.1667, 0.1667, 0.2306], ["H", 0.3333, 0.5, 0.2306], ["H", 0.5, 0.8333, 0.2306], ["H", 0.6667, 0.6667, 0.2306], ["H", 0.6667, 0.1667, 0.2306], ["H", 0.8333, 0.5, 0.2306], ["H", 0.0, 0.8333, 0.2306], ["H", 1.0, 0.3333, 0.2306], ["Sr", 0.2004, 0.4105, 0.7881], ["O", 0.1296, 0.2321, 0.9145], ["O", 0.017, 0.4633, 0.6304], ["Sr", 0.9504, 0.2736, 0.6636], ["Ca", 0.2796, 0.2802, 0.9465], ["Sr", 0.7048, 0.3288, 0.8915], ["O", 0.6225, 0.7372, 0.7034], ["O", 0.2398, 0.7799, 0.6262], ["Ca", 0.6217, 0.998, 0.6511], ["O", 0.3739, 0.5133, 0.6255], ["O", 0.0727, 0.8411, 0.7829], ["O", 0.8908, 0.8257, 0.7346], ["Ca", 0.8739, 0.6507, 0.7614], ["Ca", 0.4175, 0.5548, 0.6947], ["O", 0.9963, 0.4653, 0.7775], ["O", 0.0896, 0.8784, 0.6744], ["O", 0.6568, 0.355, 0.5753], ["Sr", 0.5855, 0.3218, 0.7801], ["Sr", 0.1574, 0.8899, 0.8299], ["O", 0.3656, 0.15, 0.9637], ["O", 0.7192, 0.6915, 0.7837], ["Sr", 0.6505, 0.6833, 0.885], ["O", 0.7747, 0.573, 0.9044], ["O", 0.8161, 0.005, 0.6656], ["Ca", 0.0935, 0.3657, 0.5994], ["O", 0.398, 0.2247, 0.6238], ["O", 0.4782, 0.4789, 0.9636], ["Ca", 0.5403, 0.1033, 0.832], ["Ca", 0.3002, 0.9193, 0.6607], ["Ca", 0.2523, 0.5993, 0.646], ["O", 0.5432, 0.6617, 0.5622], ["Sr", 0.1534, 0.2794, 0.7246], ["O", 0.979, 0.9592, 0.5754], ["Sr", 0.4065, 0.647, 0.9519], ["O", 0.1762, 0.3954, 0.9641], ["O", 0.06, 0.676, 0.975], ["Ca", 0.3629, 0.2551, 0.8344], ["Sr", 0.9771, 0.633, 0.6553], ["Ca", 0.1756, 0.1252, 0.5942], ["O", 0.2592, 0.138, 0.7294], ["Sr", 0.222, 0.0958, 0.7741], ["O", 0.3718, 0.9095, 0.8536], ["Sr", 0.5406, 0.8903, 0.8804], ["Sr", 0.1278, 0.8862, 0.7206], ["Ca", 0.2835, 0.6663, 0.8392], ["O", 0.8504, 0.7263, 0.6338], ["O", 0.1853, 0.0963, 0.8585], ["O", 0.0414, 0.9798, 0.9613], ["O", 0.4612, 0.9314, 0.9649], ["Sr", 0.0527, 0.7249, 0.5961], ["O", 0.5545, 0.9823, 0.572], ["O", 0.0784, 0.1793, 0.6285], ["Sr", 0.4872, 0.951, 0.7749], ["Sr", 0.7682, 0.987, 0.5934], ["Sr", 0.4609, 0.4168, 0.5903], ["O", 0.6685, 0.4835, 0.739], ["O", 0.3444, 0.7529, 0.6806], ["Ca", 0.5861, 0.6647, 0.7468], ["O", 0.0401, 0.1599, 0.7718], ["O", 0.1935, 0.4167, 0.6793], ["O", 0.1615, 0.8771, 0.9069], ["Sr", 0.6012, 0.2975, 0.6541], ["Sr", 0.5131, 0.9343, 0.7135], ["Sr", 0.0162, 0.9846, 0.9095], ["O", 0.6604, 0.7831, 0.9652], ["Ca", 0.163, 0.6965, 0.7724], ["Sr", 0.8216, 0.9679, 0.7114], ["Sr", 0.5246, 0.6334, 0.8097], ["Ca", 0.3992, 0.7861, 0.5938], ["O", 0.0603, 0.654, 0.845], ["O", 0.143, 0.414, 0.8337], ["O", 0.2263, 0.3391, 0.5719], ["O", 0.8121, 0.1654, 0.9606], ["O", 0.5053, 0.0847, 0.6799], ["Sr", 0.7681, 0.6242, 0.7015], ["Sr", 0.4875, 0.2558, 0.7142], ["Sr", 0.8296, 0.3805, 0.7223], ["O", 0.2437, 0.838, 0.5705], ["O", 0.8827, 0.2107, 0.5749], ["O", 0.551, 0.0968, 0.9094], ["Ca", 0.9981, 0.3095, 0.9336], ["O", 0.5746, 0.8407, 0.6216], ["O", 0.3163, 0.8351, 0.7408], ["O", 0.5017, 0.7265, 0.9136], ["O", 0.6834, 0.1786, 0.6251], ["O", 0.528, 0.25, 0.8589], ["O", 0.7907, 0.9329, 0.8951], ["O", 0.9489, 0.3791, 0.8958], ["O", 0.6797, 0.9252, 0.7553], ["Ca", 0.3452, 0.0489, 0.8827], ["O", 0.9168, 0.2235, 0.7168], ["O", 0.8116, 0.4412, 0.6799], ["O", 0.6011, 0.1718, 0.7461], ["O", 0.7028, 0.3826, 0.9654], ["O", 0.4032, 0.3817, 0.7985], ["Ca", 0.5749, 0.1629, 0.95], ["Sr", 0.021, 0.6366, 0.8898], ["Sr", 0.9387, 0.4311, 0.8224], ["Ca", 0.4991, 0.1323, 0.5948], ["Ca", 0.8279, 0.3516, 0.5978], ["Sr", 0.6843, 0.9518, 0.9347], ["O", 0.3872, 0.098, 0.8047], ["Ca", 0.9717, 0.9551, 0.6487], ["Sr", 0.8347, 0.1943, 0.7667], ["O", 0.3393, 0.5176, 0.736], ["Sr", 0.6164, 0.6808, 0.6432], ["Sr", 0.1983, 0.6117, 0.7152], ["O", 0.5008, 0.4261, 0.6778], ["O", 0.7186, 0.2189, 0.8054], ["O", 0.0026, 0.6286, 0.7284], ["Ca", 0.8718, 0.9134, 0.7725], ["Ca", 0.2959, 0.3192, 0.6496], ["O", 0.357, 0.1704, 0.5709], ["Sr", 0.7247, 0.5932, 0.9481], ["Sr", 0.2231, 0.9039, 0.9492], ["O", 0.3411, 0.7018, 0.7968], ["O", 0.0184, 0.5172, 0.5742], ["Sr", 0.0711, 0.258, 0.8703], ["O", 0.5067, 0.7002, 0.8517]]}, "structure_after_r2scan": {"lattice_angstrom": [[9.567, 5.524, 0.0], [-9.567, 5.524, 0.0], [0.0, 0.0, 52.26]], "sites_fractional": [["Ga", 0.0037, 0.4976, 0.5388], ["Ga", 0.1881, 0.8341, 0.5375], ["Ga", 0.9943, 0.9915, 0.5401], ["Ga", 0.1687, 0.3276, 0.5378], ["Ga", 0.3309, 0.6673, 0.5322], ["Ga", 0.3323, 0.1646, 0.537], ["Ga", 0.505, 0.5232, 0.5344], ["Ga", 0.6508, 0.8153, 0.5374], ["Ga", 0.5084, 0.9998, 0.5392], ["Ga", 0.6599, 0.3366, 0.54], ["Ga", 0.8425, 0.667, 0.53], ["Ga", 0.8365, 0.1755, 0.5403], ["N", 0.1626, 0.6602, 0.5229], ["N", 0.3449, 0.0047, 0.5243], ["N", 0.1603, 0.1574, 0.525], ["N", 0.3295, 0.4993, 0.5234], ["N", 0.4985, 0.8324, 0.5235], ["N", 0.498, 0.3448, 0.5259], ["N", 0.6799, 0.672, 0.5219], ["N", 0.824, 0.9939, 0.5281], ["N", 0.6695, 0.1741, 0.5261], ["N", 0.8335, 0.4952, 0.5254], ["N", 0.0126, 0.834, 0.5259], ["N", 0.0047, 0.333, 0.5251], ["Ga", 0.1647, 0.6655, 0.4864], ["Ga", 0.3358, 0.001, 0.4876], ["Ga", 0.1657, 0.1654, 0.488], ["Ga", 0.3314, 0.4984, 0.4864], ["Ga", 0.5006, 0.8351, 0.4866], ["Ga", 0.5, 0.3342, 0.4881], ["Ga", 0.6674, 0.6677, 0.4853], ["Ga", 0.8322, 0.0002, 0.4892], ["Ga", 0.6673, 0.1677, 0.4887], ["Ga", 0.833, 0.4963, 0.4873], ["Ga", 0.0045, 0.8368, 0.4874], ["Ga", 0.0006, 0.3331, 0.4881], ["N", 0.0, 0.5, 0.4749], ["N", 0.1667, 0.8333, 0.4749], ["N", 0.0, 0.0, 0.4749], ["N", 0.1667, 0.3333, 0.4749], ["N", 0.3333, 0.6667, 0.4749], ["N", 0.3333, 0.1667, 0.4749], ["N", 0.5, 0.5, 0.4749], ["N", 0.6667, 0.8333, 0.4749], ["N", 0.5, 0.0, 0.4749], ["N", 0.6667, 0.3333, 0.4749], ["N", 0.8333, 0.6667, 0.4749], ["N", 0.8333, 0.1667, 0.4749], ["Ga", 0.0, 0.5, 0.4375], ["Ga", 0.1667, 0.8333, 0.4375], ["Ga", 0.0, 0.0, 0.4375], ["Ga", 0.1667, 0.3333, 0.4375], ["Ga", 0.3333, 0.6667, 0.4375], ["Ga", 0.3333, 0.1667, 0.4375], ["Ga", 0.5, 0.5, 0.4375], ["Ga", 0.6667, 0.8333, 0.4375], ["Ga", 0.5, 0.0, 0.4375], ["Ga", 0.6667, 0.3333, 0.4375], ["Ga", 0.8333, 0.6667, 0.4375], ["Ga", 0.8333, 0.1667, 0.4375], ["N", 0.1667, 0.6667, 0.4252], ["N", 0.3333, 1.0, 0.4252], ["N", 0.1667, 0.1667, 0.4252], ["N", 0.3333, 0.5, 0.4252], ["N", 0.5, 0.8333, 0.4252], ["N", 0.5, 0.3333, 0.4252], ["N", 0.6667, 0.6667, 0.4252], ["N", 0.8333, 1.0, 0.4252], ["N", 0.6667, 0.1667, 0.4252], ["N", 0.8333, 0.5, 0.4252], ["N", 0.0, 0.8333, 0.4252], ["N", 1.0, 0.3333, 0.4252], ["Ga", 0.1667, 0.6667, 0.3878], ["Ga", 0.3333, 1.0, 0.3878], ["Ga", 0.1667, 0.1667, 0.3878], ["Ga", 0.3333, 0.5, 0.3878], ["Ga", 0.5, 0.8333, 0.3878], ["Ga", 0.5, 0.3333, 0.3878], ["Ga", 0.6667, 0.6667, 0.3878], ["Ga", 0.8333, 1.0, 0.3878], ["Ga", 0.6667, 0.1667, 0.3878], ["Ga", 0.8333, 0.5, 0.3878], ["Ga", 0.0, 0.8333, 0.3878], ["Ga", 1.0, 0.3333, 0.3878], ["N", 0.0, 0.5, 0.3755], ["N", 0.1667, 0.8333, 0.3755], ["N", 0.0, 0.0, 0.3755], ["N", 0.1667, 0.3333, 0.3755], ["N", 0.3333, 0.6667, 0.3755], ["N", 0.3333, 0.1667, 0.3755], ["N", 0.5, 0.5, 0.3755], ["N", 0.6667, 0.8333, 0.3755], ["N", 0.5, 0.0, 0.3755], ["N", 0.6667, 0.3333, 0.3755], ["N", 0.8333, 0.6667, 0.3755], ["N", 0.8333, 0.1667, 0.3755], ["Ga", 0.0, 0.5, 0.3381], ["Ga", 0.1667, 0.8333, 0.3381], ["Ga", 0.0, 0.0, 0.3381], ["Ga", 0.1667, 0.3333, 0.3381], ["Ga", 0.3333, 0.6667, 0.3381], ["Ga", 0.3333, 0.1667, 0.3381], ["Ga", 0.5, 0.5, 0.3381], ["Ga", 0.6667, 0.8333, 0.3381], ["Ga", 0.5, 0.0, 0.3381], ["Ga", 0.6667, 0.3333, 0.3381], ["Ga", 0.8333, 0.6667, 0.3381], ["Ga", 0.8333, 0.1667, 0.3381], ["N", 0.1667, 0.6667, 0.3258], ["N", 0.3333, 1.0, 0.3258], ["N", 0.1667, 0.1667, 0.3258], ["N", 0.3333, 0.5, 0.3258], ["N", 0.5, 0.8333, 0.3258], ["N", 0.5, 0.3333, 0.3258], ["N", 0.6667, 0.6667, 0.3258], ["N", 0.8333, 1.0, 0.3258], ["N", 0.6667, 0.1667, 0.3258], ["N", 0.8333, 0.5, 0.3258], ["N", 0.0, 0.8333, 0.3258], ["N", 1.0, 0.3333, 0.3258], ["H", 0.3333, 1.0, 0.3063], ["H", 0.1667, 0.1667, 0.3063], ["H", 0.3333, 0.5, 0.3063], ["H", 0.5, 0.8333, 0.3063], ["H", 0.6667, 0.6667, 0.3063], ["H", 0.6667, 0.1667, 0.3063], ["H", 0.8333, 0.5, 0.3063], ["H", 0.0, 0.8333, 0.3063], ["H", 1.0, 0.3333, 0.3063], ["Ga", 0.0068, 0.5204, 0.9987], ["Ga", 0.1517, 0.8123, 0.0026], ["Ga", 0.0067, 0.008, 0.9956], ["Ga", 0.1604, 0.346, 0.9986], ["Ga", 0.3385, 0.6673, 0.0108], ["Ga", 0.336, 0.1633, 0.9978], ["Ga", 0.4921, 0.4886, 0.998], ["Ga", 0.6728, 0.8293, 0.9985], ["Ga", 0.4891, 0.9852, 0.9981], ["Ga", 0.6693, 0.3396, 0.9984], ["Ga", 0.8356, 0.6682, 0.0075], ["Ga", 0.8261, 0.1683, 0.9955], ["N", 0.1716, 0.6628, 0.0163], ["N", 0.3222, 0.988, 0.0112], ["N", 0.1708, 0.1773, 0.01], ["N", 0.3339, 0.4978, 0.0134], ["N", 0.5085, 0.8333, 0.0132], ["N", 0.4992, 0.3296, 0.0121], ["N", 0.6622, 0.658, 0.0124], ["N", 0.8367, 0.0038, 0.0098], ["N", 0.6572, 0.1621, 0.0102], ["N", 0.8364, 0.5016, 0.0133], ["N", 0.9992, 0.8393, 0.0131], ["N", 0.9905, 0.3397, 0.0105], ["Ga", 0.1647, 0.6657, 0.0524], ["Ga", 0.3329, 0.9998, 0.0488], ["Ga", 0.1676, 0.1682, 0.0479], ["Ga", 0.3331, 0.4955, 0.0507], ["Ga", 0.5049, 0.8377, 0.0506], ["Ga", 0.4999, 0.3323, 0.0489], ["Ga", 0.6637, 0.6653, 0.05], ["Ga", 0.8353, 0.0021, 0.0478], ["Ga", 0.666, 0.1663, 0.0479], ["Ga", 0.8331, 0.4975, 0.0505], ["Ga", 0.0013, 0.8371, 0.0505], ["Ga", 0.9977, 0.3335, 0.0483], ["N", 0.0, 0.5, 0.0619], ["N", 0.1667, 0.8333, 0.0619], ["N", 0.0, 0.0, 0.0619], ["N", 0.1667, 0.3333, 0.0619], ["N", 0.3333, 0.6667, 0.0619], ["N", 0.3333, 0.1667, 0.0619], ["N", 0.5, 0.5, 0.0619], ["N", 0.6667, 0.8333, 0.0619], ["N", 0.5, 0.0, 0.0619], ["N", 0.6667, 0.3333, 0.0619], ["N", 0.8333, 0.6667, 0.0619], ["N", 0.8333, 0.1667, 0.0619], ["Ga", 0.0, 0.5, 0.0994], ["Ga", 0.1667, 0.8333, 0.0994], ["Ga", 0.0, 0.0, 0.0994], ["Ga", 0.1667, 0.3333, 0.0994], ["Ga", 0.3333, 0.6667, 0.0994], ["Ga", 0.3333, 0.1667, 0.0994], ["Ga", 0.5, 0.5, 0.0994], ["Ga", 0.6667, 0.8333, 0.0994], ["Ga", 0.5, 0.0, 0.0994], ["Ga", 0.6667, 0.3333, 0.0994], ["Ga", 0.8333, 0.6667, 0.0994], ["Ga", 0.8333, 0.1667, 0.0994], ["N", 0.1667, 0.6667, 0.1116], ["N", 0.3333, 1.0, 0.1116], ["N", 0.1667, 0.1667, 0.1116], ["N", 0.3333, 0.5, 0.1116], ["N", 0.5, 0.8333, 0.1116], ["N", 0.5, 0.3333, 0.1116], ["N", 0.6667, 0.6667, 0.1116], ["N", 0.8333, 1.0, 0.1116], ["N", 0.6667, 0.1667, 0.1116], ["N", 0.8333, 0.5, 0.1116], ["N", 0.0, 0.8333, 0.1116], ["N", 1.0, 0.3333, 0.1116], ["Ga", 0.1667, 0.6667, 0.1491], ["Ga", 0.3333, 1.0, 0.1491], ["Ga", 0.1667, 0.1667, 0.1491], ["Ga", 0.3333, 0.5, 0.1491], ["Ga", 0.5, 0.8333, 0.1491], ["Ga", 0.5, 0.3333, 0.1491], ["Ga", 0.6667, 0.6667, 0.1491], ["Ga", 0.8333, 1.0, 0.1491], ["Ga", 0.6667, 0.1667, 0.1491], ["Ga", 0.8333, 0.5, 0.1491], ["Ga", 0.0, 0.8333, 0.1491], ["Ga", 1.0, 0.3333, 0.1491], ["N", 0.0, 0.5, 0.1613], ["N", 0.1667, 0.8333, 0.1613], ["N", 0.0, 0.0, 0.1613], ["N", 0.1667, 0.3333, 0.1613], ["N", 0.3333, 0.6667, 0.1613], ["N", 0.3333, 0.1667, 0.1613], ["N", 0.5, 0.5, 0.1613], ["N", 0.6667, 0.8333, 0.1613], ["N", 0.5, 0.0, 0.1613], ["N", 0.6667, 0.3333, 0.1613], ["N", 0.8333, 0.6667, 0.1613], ["N", 0.8333, 0.1667, 0.1613], ["Ga", 0.0, 0.5, 0.1988], ["Ga", 0.1667, 0.8333, 0.1988], ["Ga", 0.0, 0.0, 0.1988], ["Ga", 0.1667, 0.3333, 0.1988], ["Ga", 0.3333, 0.6667, 0.1988], ["Ga", 0.3333, 0.1667, 0.1988], ["Ga", 0.5, 0.5, 0.1988], ["Ga", 0.6667, 0.8333, 0.1988], ["Ga", 0.5, 0.0, 0.1988], ["Ga", 0.6667, 0.3333, 0.1988], ["Ga", 0.8333, 0.6667, 0.1988], ["Ga", 0.8333, 0.1667, 0.1988], ["N", 0.1667, 0.6667, 0.211], ["N", 0.3333, 1.0, 0.211], ["N", 0.1667, 0.1667, 0.211], ["N", 0.3333, 0.5, 0.211], ["N", 0.5, 0.8333, 0.211], ["N", 0.5, 0.3333, 0.211], ["N", 0.6667, 0.6667, 0.211], ["N", 0.8333, 1.0, 0.211], ["N", 0.6667, 0.1667, 0.211], ["N", 0.8333, 0.5, 0.211], ["N", 0.0, 0.8333, 0.211], ["N", 1.0, 0.3333, 0.211], ["H", 0.3333, 1.0, 0.2306], ["H", 0.1667, 0.1667, 0.2306], ["H", 0.3333, 0.5, 0.2306], ["H", 0.5, 0.8333, 0.2306], ["H", 0.6667, 0.6667, 0.2306], ["H", 0.6667, 0.1667, 0.2306], ["H", 0.8333, 0.5, 0.2306], ["H", 0.0, 0.8333, 0.2306], ["H", 1.0, 0.3333, 0.2306], ["Sr", 0.1894, 0.4449, 0.7865], ["O", 0.1106, 0.2495, 0.9139], ["O", 0.0112, 0.5051, 0.6292], ["Sr", 0.9168, 0.2969, 0.6672], ["Ca", 0.2388, 0.2605, 0.9479], ["Sr", 0.697, 0.348, 0.8902], ["O", 0.5725, 0.7565, 0.7061], ["O", 0.2832, 0.8158, 0.6247], ["Ca", 0.6106, 0.0077, 0.6504], ["O", 0.3306, 0.513, 0.6215], ["O", 0.0482, 0.8734, 0.7829], ["O", 0.8683, 0.857, 0.7331], ["Ca", 0.8577, 0.6784, 0.7578], ["Ca", 0.3796, 0.5552, 0.6968], ["O", 0.9881, 0.514, 0.7734], ["O", 0.0858, 0.9169, 0.6721], ["O", 0.6437, 0.3521, 0.5748], ["Sr", 0.5679, 0.3638, 0.7804], ["Sr", 0.1496, 0.9282, 0.8301], ["O", 0.3598, 0.1532, 0.9632], ["O", 0.7005, 0.7046, 0.7822], ["Sr", 0.6276, 0.6876, 0.8841], ["O", 0.7591, 0.5832, 0.9033], ["O", 0.8032, 0.0413, 0.67], ["Ca", 0.0962, 0.3846, 0.5996], ["O", 0.3751, 0.2323, 0.6234], ["O", 0.4606, 0.4755, 0.9637], ["Ca", 0.5298, 0.1391, 0.8312], ["Ca", 0.2841, 0.9384, 0.6589], ["Ca", 0.2296, 0.6104, 0.6471], ["O", 0.5311, 0.6612, 0.5621], ["Sr", 0.1213, 0.2852, 0.725], ["O", 0.9717, 0.9583, 0.5746], ["Sr", 0.3992, 0.6553, 0.9523], ["O", 0.1623, 0.4015, 0.9652], ["O", 0.0574, 0.6803, 0.9745], ["Ca", 0.3489, 0.2878, 0.8344], ["Sr", 0.9627, 0.6474, 0.6633], ["Ca", 0.1606, 0.1246, 0.5951], ["O", 0.2386, 0.1555, 0.7292], ["Sr", 0.2032, 0.1233, 0.7739], ["O", 0.3695, 0.9424, 0.8532], ["Sr", 0.5304, 0.9084, 0.8815], ["Sr", 0.1038, 0.9086, 0.7182], ["Ca", 0.2709, 0.6995, 0.8394], ["O", 0.8137, 0.7235, 0.6458], ["O", 0.1689, 0.1223, 0.8581], ["O", 0.0492, 0.0117, 0.9621], ["O", 0.4577, 0.9333, 0.9643], ["Sr", 0.0786, 0.7199, 0.5983], ["O", 0.5594, 0.9889, 0.5722], ["O", 0.0453, 0.1751, 0.6256], ["Sr", 0.4726, 0.9877, 0.7731], ["Sr", 0.792, 0.0097, 0.5959], ["Sr", 0.4419, 0.4056, 0.5891], ["O", 0.6333, 0.5083, 0.7368], ["O", 0.2726, 0.7474, 0.683], ["Ca", 0.5509, 0.6638, 0.748], ["O", 0.024, 0.1899, 0.7711], ["O", 0.169, 0.4201, 0.6781], ["O", 0.1522, 0.9042, 0.905], ["Sr", 0.5775, 0.3044, 0.6539], ["Sr", 0.4567, 0.9106, 0.7107], ["Sr", 0.017, 0.0188, 0.8959], ["O", 0.6593, 0.7819, 0.9652], ["Ca", 0.1547, 0.7418, 0.7772], ["Sr", 0.7802, 0.9953, 0.7154], ["Sr", 0.515, 0.6722, 0.81], ["Ca", 0.4214, 0.7843, 0.5943], ["O", 0.0502, 0.6919, 0.8441], ["O", 0.1226, 0.454, 0.8319], ["O", 0.2113, 0.332, 0.5717], ["O", 0.8074, 0.1697, 0.9607], ["O", 0.4832, 0.0867, 0.6792], ["Sr", 0.7338, 0.6517, 0.6992], ["Sr", 0.4629, 0.2656, 0.714], ["Sr", 0.7898, 0.3979, 0.7227], ["O", 0.2574, 0.8098, 0.5677], ["O", 0.8751, 0.2196, 0.5743], ["O", 0.5438, 0.1166, 0.9076], ["Ca", 0.9867, 0.3296, 0.9345], ["O", 0.5968, 0.8528, 0.6223], ["O", 0.2793, 0.8468, 0.7419], ["O", 0.4979, 0.7391, 0.9145], ["O", 0.67, 0.1922, 0.6253], ["O", 0.511, 0.2789, 0.8592], ["O", 0.7728, 0.9379, 0.8918], ["O", 0.9494, 0.4139, 0.8962], ["O", 0.669, 0.9634, 0.7595], ["Ca", 0.3455, 0.0771, 0.8828], ["O", 0.8973, 0.2603, 0.7188], ["O", 0.7828, 0.4311, 0.6789], ["O", 0.5786, 0.2059, 0.7475], ["O", 0.6961, 0.3826, 0.9647], ["O", 0.3906, 0.4209, 0.799], ["Ca", 0.5647, 0.1617, 0.949], ["Sr", 0.0044, 0.6627, 0.889], ["Sr", 0.9253, 0.4777, 0.8193], ["Ca", 0.4876, 0.1243, 0.5954], ["Ca", 0.8185, 0.3591, 0.5977], ["Sr", 0.7001, 0.9545, 0.9348], ["O", 0.3687, 0.13, 0.8053], ["Ca", 0.9367, 0.964, 0.6521], ["Sr", 0.8201, 0.2264, 0.7677], ["O", 0.3033, 0.521, 0.7381], ["Sr", 0.5789, 0.6558, 0.6416], ["Sr", 0.1461, 0.6099, 0.7212], ["O", 0.4774, 0.4494, 0.675], ["O", 0.7073, 0.2712, 0.8052], ["O", 0.954, 0.6492, 0.7194], ["Ca", 0.8537, 0.9337, 0.7732], ["Ca", 0.2629, 0.3223, 0.6488], ["O", 0.3396, 0.1552, 0.5712], ["Sr", 0.7012, 0.5862, 0.9471], ["Sr", 0.1995, 0.9137, 0.9481], ["O", 0.3327, 0.7385, 0.7976], ["O", 0.0121, 0.5157, 0.5733], ["Sr", 0.0789, 0.3281, 0.871], ["O", 0.4799, 0.7111, 0.8529]]}, "definitions": "The barrier for holes is the channel's valence edge less the insulator's, and that for electrons is the insulator's conduction edge less the channel's. By our own rule, the glass's valence edge passes over one filled level for every 20 anions, which in oxides usually puts it 0.2 to 0.7 eV under the highest, and with nitrogen can put it further. Its conduction edge passes over up to as many empty levels that are spread over fewer than ten atoms.", "run_times": ["r²SCAN and HSE06 on the channel's crystal (4 atoms): 11 s on 16 vCPUs (Intel Xeon).", "melt, quench and vibrations of the glass with PET-MAD, 6 runs (104 atoms): 2,603 to 2,677 s each on 4 vCPUs (AMD EPYC).", "r²SCAN relaxation of the glass in the DFT code, 6 runs (104 atoms): 153 to 1,244 s each on 16 vCPUs (AMD EPYC, Intel Xeon).", "levels of the glass in the DFT code, once with HSE06 and twice with dielectric-dependent PBE0, 6 runs (104 atoms): 295 to 1,127 s each on 16 vCPUs (AMD EPYC, Intel Xeon).", "melt and quench of the insulator on the channel with PET-MAD, 10 runs (287 atoms): 1,364 to 3,311 s each on 16 vCPUs (AMD EPYC).", "r²SCAN relaxation of the stack in the DFT code, 10 runs (377 atoms): 478 to 1,811 s each on 16 vCPUs (AMD EPYC, Intel Xeon)."]}